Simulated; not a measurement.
{"formula": "Au2GeV2Se4", "space_group": "P2_1/c", "property": "band gap", "method": {"name": "HSE06, without phonons or spin–orbit coupling", "program": "dft", "known_error": "In our tests HSE06 left no gap in two magnets that are measured to have one of about 1 eV or more."}, "notes": ["The calculation keeps the crystal's symmetry, so it could miss a gap that needs orbitals or charges to order, or atoms to pair.", "The remaining notes are on the crystal's structure and ground state.", "r²SCAN+rVV10 can give a metal moments that are too large, or that the real one lacks, and can choose the wrong order."], "structure": {"cell": {"a": 17.829, "b": 6.773, "c": 5.798, "beta": 90.03}, "sites": [["Au", "4e", 0.0964, 0.1545, 0.4543], ["Au", "4e", 0.0977, 0.569, 0.3807], ["Ge", "4e", 0.0192, 0.6254, 0.7606], ["V", "4e", 0.3279, 0.6284, 0.7528], ["V", "4e", 0.3285, 0.1231, 0.7517], ["Se", "4e", 0.2409, 0.6259, 0.4208], ["Se", "4e", 0.2419, 0.124, 0.4155], ["Se", "4e", 0.4144, 0.1223, 0.4139], ["Se", "4e", 0.4146, 0.6277, 0.4232]], "relaxed_in": "r²SCAN+rVV10", "starting_structure": "a calculated one from the Alexandria database"}, "values": {"band_gap_eV": 0.0}, "ground_state": {"method": "r²SCAN+rVV10", "program": "dft", "energy_above_hull_meV_per_atom": 100, "band_gap_eV": 0.0, "band_gap_with_spin_orbit_eV": 0.0, "magnetic_order": "ferromagnetic"}, "notes_on_the_results": {"notes": ["Neither spin has a gap at the Fermi level in HSE06.", "The remaining notes are on the crystal's structure and ground state.", "The crystal's relaxation began in space group P3m1 with 9 atoms in the primitive cell, and didn't keep that symmetry."]}, "run_times": {"this_property": ["HSE06 single point with band energies, 2 runs (36 atoms, 9 k-points, bands at 14 k-points, spin-polarised): 9.1 to 13 min each on 32 vCPUs (Intel Xeon).", "PBEsol+U single point, 4 runs (36 atoms, 9 k-points, spin-polarised): 1.8 to 15 min each on 16 vCPUs, summing to 41 min.", "PBEsol+U single point (36 atoms, 9 k-points, spin-polarised): 11 min on 4 vCPUs (Intel Xeon).", "PBEsol+U search for the lowest filling of the orbitals (36 atoms, 9 k-points, spin-polarised, light settings): 19 min on 16 vCPUs (Intel Xeon).", "PBEsol+U single point, 3 runs (36 atoms, 9 k-points, spin-polarised): 1.7 to 5.5 min each on 4 vCPUs (Intel Xeon), summing to 9.7 min.", "Together these used 29 vCPU-hours."]}}